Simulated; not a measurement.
{"formula": "Ca2Y3Pt4", "space_group": "P2_1/c", "property": "Bader charges", "method": {"name": "r²SCAN, with Bader's analysis of the density", "program": "our DFT code", "known_error": "In our tests on over 100 crystals, our DFT code's and VASP's mean charges of an element differed by 0.01 e in the median, and by about 0.3 e at most, in perchlorates, where our DFT code's match a calculation with all the electrons."}, "notes": ["Sites are numbered by element in the order of the structure's list, and are given only where an element's atoms differ by 0.05 e or more.", "A Bader charge is not an oxidation state: in a salt it's usually smaller, and in an alloy it also counts how the atoms share the space.", "Our own script averages the atoms' charges, and gives any maximum of the density on a bond between two like atoms of a non-metal or metalloid to those atoms.", "Electrons between the atoms, as in an electride, count as an atom's unless the density has a maximum there.", "The values leave out spin–orbit coupling."], "structure": {"cell": {"a": 7.738, "b": 7.677, "c": 7.597, "beta": 109.85}, "sites": [["Ca", "4e", 0.3042, 0.1764, 0.4236], ["Y", "2a", 0, 0, 0], ["Y", "4e", 0.2597, 0.6672, 0.25], ["Pt", "4e", 0.0031, 0.6306, 0.8713], ["Pt", "4e", 0.4065, 0.537, 0.6305]], "relaxed_in": "r²SCAN", "starting_structure": "a calculated one from the Alexandria database"}, "values": {"mean_charges_e": {"Ca": 1.39, "Y": 1.67, "Pt": -1.95}, "charges_of_unlike_sites_e": {"Pt1": -1.92, "Pt2": -1.98}, "mean_basin_volumes_Å3": {"Ca": 14.6, "Y": 15.6, "Pt": 34.1}}, "ground_state": {"method": "r²SCAN", "program": "our DFT code", "energy_above_hull_meV_per_atom": 23, "magnetic_order": "none"}, "run_times": {"this_property": ["Our DFT code, r²SCAN single point with Bader charges (18 atoms, 240 k-points): 47 s on 16 vCPUs (Intel Xeon)."]}}